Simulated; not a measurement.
{"formula": "RbAlW2O8", "space_group": "P-3m1", "property": "spin–orbit splittings at the band edges", "method": {"name": "r²SCAN with spin–orbit coupling", "program": "dft", "known_error": "In our tests on 11 semiconductors with no atom heavier than tellurium, r²SCAN's split-off energies were typically 5% under the measured ones (in Carrier and Wei, arXiv:cond-mat/0403409), while its gaps are usually too narrow, and its spin splittings have had only one test against measurement (Sakano et al., arXiv:1205.3005)."}, "notes": ["The bands, and so the gap, were made self-consistent with spin–orbit coupling, with no atom moved.", "The crystal has an inversion, which with time reversal keeps every level twofold, so no band's spins are split.", "The remaining notes are on the crystal's structure and ground state.", "In a wide-gap oxide of Ti, V, Nb, Ta, Mo or W, the gap in r²SCAN is typically 0 to 15% below the measured edge of absorption, by our tests."], "structure": {"cell": {"a": 5.585, "c": 7.458}, "sites": [["Rb", "1a", 0, 0, 0], ["Al", "1b", 0, 0, 0.5], ["W", "2d", "1/3", "2/3", 0.2775], ["O", "2d", "1/3", "2/3", 0.0443], ["O", "6i", 0.1578, 0.8422, 0.3514]], "relaxed_in": "r²SCAN", "starting_structure": "a calculated one from the Open Quantum Materials Database"}, "values": {"r²SCAN_gap_without_the_coupling_eV": 5.21, "r²SCAN_gap_with_the_coupling_eV": 5.17, "valence_top_at": "Γ", "conduction_bottom_at": "Γ", "valence_spin_splitting_meV": 0, "valence_spin_splitting_coefficient_α_eV_Å": 0, "conduction_spin_splitting_meV": 0, "conduction_spin_splitting_coefficient_α_eV_Å": 0}, "ground_state": {"method": "r²SCAN", "program": "dft", "energy_above_hull_meV_per_atom": 14, "magnetic_order": "none"}, "notes_on_the_results": {"notes": ["Without the coupling, neither edge is a threefold level that lies clear of the other bands, so no split-off energy is given."]}, "run_times": {"this_property": ["r²SCAN+SOC single point with band energies (12 atoms, 48 k-points, with a search for the band edges over many further k-points): 5 s on 16 vCPUs (AMD EPYC)."]}}